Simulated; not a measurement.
{"step": "Ti(N(CH3)2)(Cp)* → Ti(N(CH3)2)* + (Cp)*", "abbreviations": {"Cp": "cyclopentadienyl, C5H5"}, "face": "TiN(100)", "about": "Part of a network of reactions for the thermal atomic layer deposition of TiN on itself. The slab was cut from the crystal at rev-vdW-DF2's lattice (a = 4.230 Å), and is 6.4 Å thick, with its lowest 50% of atoms held and N and Ti outermost. In rev-vdW-DF2 it had the lowest surface energy of 6 endings with the film's own formula, of 6 low-index faces that aren't polar, each in its smallest cell. In rev-vdW-DF2's tests of this slab with Cl, CO and an adatom, a finer k-mesh than the energies' moved an energy of adsorption by up to 0.03 eV (1.4%), a wider cell (where the site was the same) by 0.010 eV (0.5%), and more held layers by 0.12 eV (6.2%), where the percentages are of those energies' mean size. Its low work function can bring the program's warning of density in the vacuum, but 7.5 Å more vacuum moved the energies of NH₃, NH₂ and Br by under 0.001 eV (0.1% of their binding). Vibrations are taken on a rigid slab, so by the reduced mass the stretch of a bond to one of its N, other than H's, can be a quarter or more too low.", "method": "Plane-wave PAW DFT in our DFT code. rev-vdW-DF2 made the structures and vibrations, from starts that learned potentials proposed, and r²SCAN+rVV10, optB88-vdW and RPBE are single points on those structures. optB88-vdW is close kin to rev-vdW-DF2, so their agreement shows little, and RPBE has no dispersion, so it binds large fragments too weakly. A star marks what is adsorbed. Each fragment is alone in its cell on a clean face, where a film that grows is crowded and rough. Energies are electronic, with no zero-point energy unless they say so. The slab is Ti48N48, with its lowest 48 atoms held, in a cell of 1.07 nm² by 25 Å, with a dipole correction. Its k-mesh is 2×2 shifted for structures and 3×3 for energies, which are extrapolated from a Gaussian smearing of 0.2 eV. Each energy had a search for lower electronic states. rev-vdW-DF2's also tested for a magnet, and the other methods have spin only where it found one. Wavenumbers are with the slab held still, so by the reduced mass the stretch of a bond to one of its atoms is too low, by up to about half where that atom is much the lighter. Reactants and products are each at their lowest found, and apart, from runs that aren't among those timed here. Atoms count as bonded within 1.22 times the sum of their covalent radii plus 0.1 Å, and hollows of different stacking aren't told apart.", "search": "The learned potential PET-MAD began 32 scans, and refined the lowest, which it also tried at 24 other places. Another learned potential climbed from 32 copies of the lowest tops. DFT tried 3 of the lowest paths, and a lower one may exist. Moves between sites and conformers are taken to be faster than the step. One calculator jumped between all these structures, which is the likely cause of any warning on its trajectory's energy.", "known_errors": ["Against 15 barriers of small molecules on Ru, Rh, Ir and NiAl, derived from measurements (three are those of functionals that match molecular beams, one of them RPBE), the mean absolute error was 0.41 eV (46% of the mean size) in rev-vdW-DF2, 0.50 (55%) in r²SCAN+rVV10, 0.35 (39%) in optB88-vdW and 0.16 (18%) in RPBE. On average rev-vdW-DF2 put the 7 from the gas 0.56 eV (77%) too low, the 5 splittings on the surface 0.29 eV (31%) too low and the 3 recombinations 0.28 eV (22%) too high. In rev-vdW-DF2, 29 differences between them of over 0.2 eV (0.87 on average) were 58% off, and 86% had the right sign. So rev-vdW-DF2 missed our pass mark (0.2 eV and 25%, with differences under 50% off and 85% right in sign). RPBE met it. Trends between faces are barely tested. No measured case had a halogen, a precursor or a large ligand, or was on Mo or a silicide.", "In all 26 whole reactions that were checked against tabulated enthalpies (of metal halides, carbonyls and RuO₄), all four methods put the way from the gaseous precursor to the film too far uphill, by a mean 1.6 to 1.9 eV a molecule (47% to 57% of the mean size). Their spread doesn't show this error, and how it's shared among the steps is unknown.", "A random 162 steps were searched again on PET-MAD alone, about three times as hard and from another seed. In rev-vdW-DF2 its top was over 0.1 eV lower (about 14% of a typical barrier) in 24, and that much higher in 11. Only 10 of the lower ones were converged saddles that lead to the products, and those were at most 0.5 eV lower.", "As a test of the program alone, VASP made r²SCAN+rVV10 single points on the same structures for 1099 steps of smaller fragments without spin. Its barriers differed from our DFT code's by a mean 0.004 eV (0.6% of their mean size), and by at most 0.03."], "outcome": "The top is a saddle that was converged on DFT's forces, with a negative curvature along its mode. DFT relaxations from its two sides gave the structures before and after it. Those could stop at 0.05 eV/Å, so either may be a shelf and no true minimum.", "top_above_the_reactants_eV": {"rev-vdW-DF2": 2.61, "r²SCAN+rVV10": 2.59, "optB88-vdW": 2.54, "RPBE": 2.75, "range": "0.21 eV, 8% of their mean size (0.07 eV without RPBE)"}, "reaction_energy_eV": {"rev-vdW-DF2": 2.09, "r²SCAN+rVV10": 2.02, "optB88-vdW": 2.03, "RPBE": 2.19, "range": "0.17 eV, 8% of their mean size (0.07 eV without RPBE)", "signs": "agree"}, "rates": {"about": "By transition-state theory, at kT/h over the highest in free energy of the top and the two sides, with no tunnelling, diffusion or count of equivalent paths. Where two fragments meet, a constant is per site, and is to be multiplied by both coverages. The adsorbate's atoms vibrate harmonically on a rigid slab, with imaginary modes and those under 50 cm⁻¹ raised to that, which understates the entropy of what is loosely bound.", "°C": [200, 300, 400], "forward": {"rev-vdW-DF2_zero_point_change_to_the_top_eV": -0.07, "rev-vdW-DF2_prefactor_over_the_top_at_300_°C_per_s": "2.0e+13", "log10_rate_constant_per_s": {"rev-vdW-DF2": [-13.8, -9.0, -5.6], "r²SCAN+rVV10": [-13.5, -8.8, -5.4], "optB88-vdW": [-13.1, -8.4, -5.1], "RPBE": [-15.3, -10.2, -6.7], "range": [2.2, 1.8, 1.6], "range_without_RPBE": [0.7, 0.6, 0.5]}}, "backward": {"rev-vdW-DF2_zero_point_change_to_the_top_eV": -0.01, "rev-vdW-DF2_prefactor_over_the_top_at_300_°C_per_s": "2.1e+12", "log10_rate_constant_per_s": {"rev-vdW-DF2": [6.9, 7.9, 8.5], "r²SCAN+rVV10": [6.4, 7.5, 8.2], "optB88-vdW": [6.9, 7.9, 8.6], "RPBE": [6.5, 7.5, 8.2], "range": [0.5, 0.4, 0.4], "range_without_RPBE": [0.5, 0.4, 0.4]}}}, "in_rev-vdW-DF2": {"apart": {"Ti(N(CH3)2)(Cp)*": "Ti to 1 N and 4 Ti; N to 1 Ti", "Ti(N(CH3)2)*": "Ti to 1 N and 4 Ti; N to 1 Ti", "(Cp)*": "C to 1 Ti"}, "along_the_path": {"before": {"eV_against_the_top_on_the_structures_mesh": -2.64, "parting_Ti1–C11_Å": 2.41, "bonded": "Ti to 1 N and 4 Ti; N to 1 Ti"}, "top": {"eV_against_the_top_on_the_structures_mesh": 0.0, "parting_Ti1–C11_Å": 4.17, "bonded": "Ti to 2 N and 2 Ti; N to 1 Ti; C to 1 Ti"}, "after": {"eV_against_the_top_on_the_structures_mesh": -0.41, "parting_Ti1–C11_Å": 5.24, "bonded": "Ti to 1 N and 4 Ti; N to 1 Ti; C to 1 Ti (×2)"}}, "at_the_top": {"bonds_to_the_slab_Å": {"Ti1–N(s)": [1.94, 2.58], "Ti1–Ti(s)": [2.55, 2.61], "N6–Ti(s)": [2.59], "C15–Ti(s)": [2.56]}, "own_bonds_Å": {"Ti1–N6": 1.97, "C2–N6": 1.46, "N6–C7": 1.45, "C11–C13": 1.41, "C13–C15": 1.43, "C15–C17": 1.43, "C11–C19": 1.42, "C17–C19": 1.41}, "bader_charge_e": -0.09, "bader_charges_e": {"Ti1": 1.11, "C2": 0.3, "N6": -1.17, "C7": 0.36, "C11": -0.1, "C13": -0.12, "C15": -0.19, "C17": -0.15, "C19": -0.11}, "work_function_eV": {"clean": 3.17, "with_it": 3.43}, "d_band_centre_of_the_bonded_atoms_when_clean_eV": 0.79, "moment_of_the_cell_μB": 1.4, "largest_move_of_a_slab_atom_Å": 0.18, "wavenumbers_cm-1": "57i 57 63 86 92 99 111 137 160 202 209 221 234 268 288 298 347 517 591 603 681 692 708 793 811 827 836 899 985 994 1034 1036 1045 1054 1097 1111 1133 1211 1235 1334 1343 1380 1386 1406 1406 1413 1416 1432 1447 2766 2819 2847 2897 2921 3035 3061 3083 3095 3107 3119", "structure_Å": "Ti1 0.00 0.00 1.77; C2 2.28 -0.53 3.06; H3 3.28 -0.79 2.66; H4 2.12 0.55 2.81; H5 2.32 -0.60 4.17; N6 1.22 -1.36 2.50; C7 1.33 -2.73 2.99; H8 1.28 -2.76 4.09; H9 0.52 -3.35 2.58; H10 2.29 -3.20 2.69; C11 -2.28 -3.36 2.72; H12 -1.62 -2.51 2.91; C13 -3.68 -3.29 2.57; H14 -4.29 -2.40 2.68; C15 -4.18 -4.62 2.41; H16 -5.22 -4.92 2.51; C17 -3.05 -5.51 2.47; H18 -3.11 -6.59 2.55; C19 -1.89 -4.73 2.66; H20 -0.89 -5.12 2.81; Ti(s) -1.72 0.43 -0.15; Ti(s) 1.06 -1.39 -0.08; N(s) 0.51 0.77 0.06; N(s) -1.10 -1.63 0.10; Ti(s) -4.83 -4.59 -0.07"}}, "run_times": ["a search for a fragment's poses with the learned potential PET-MAD (116 atoms): 747 s on 16 vCPUs (Intel Xeon).", "a search for a step's saddles with the learned potential PET-MAD (116 atoms): 4,181 s on 16 vCPUs (Intel Xeon).", "rev-vdW-DF2 search for a saddle and its ends in our DFT code, with the learned potential PET-MAD choosing the steps, 2 runs (116 atoms): 3,328 to 6,110 s each on 16 vCPUs (Intel Xeon).", "rev-vdW-DF2 relaxation of a slab in our DFT code (96 atoms): 72 s on 16 vCPUs (Intel Xeon).", "rev-vdW-DF2 single point on a slab in our DFT code, with a search for lower electronic states, 2 runs (96 atoms): 53 to 339 s each on 16 vCPUs (AMD EPYC, Intel Xeon).", "r²SCAN+rVV10 single point on a slab in our DFT code, with a search for lower electronic states (96 atoms): 141 s on 16 vCPUs (AMD EPYC).", "optB88-vdW single point on a slab in our DFT code, with a search for lower electronic states (96 atoms): 53 s on 16 vCPUs (AMD EPYC).", "RPBE single point on a slab in our DFT code, with a search for lower electronic states (96 atoms): 125 s on 16 vCPUs (Intel Xeon).", "searches for saddles and their ends with a learned potential, and not DFT (116 atoms): 44 s on one shared H100.", "rev-vdW-DF2 single point on a slab in our DFT code, with a search for lower electronic states (116 atoms): 280 s on 32 vCPUs (Intel Xeon).", "r²SCAN+rVV10 single point on a slab in our DFT code, with a search for lower electronic states (116 atoms): 286 s on 32 vCPUs (AMD EPYC).", "optB88-vdW single point on a slab in our DFT code, with a search for lower electronic states (116 atoms): 190 s on 32 vCPUs (AMD EPYC).", "RPBE single point on a slab in our DFT code, with a search for lower electronic states (116 atoms): 156 s on 32 vCPUs (AMD EPYC).", "rev-vdW-DF2 force constants of an adsorbate by finite differences in our DFT code, 4 runs (116 atoms): 1,019 to 1,240 s each on 16 vCPUs (AMD EPYC, Intel Xeon)."]}